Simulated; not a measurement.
{"material": "amorphous SiO₂/largely crystalline HfO₂ with an oxide layer of 75% Ta and 25% B", "family": "dipole layers between amorphous silica and largely crystalline hafnia", "design": {"dopant": "Ta", "codopant": "B", "share": 25}, "added_cations_1e14_per_cm2": {"B": 1.81, "Ta": 5.44}, "method": "Learned potentials made this structure. NEP89 quenched the two films, and PET-MAD relaxed them, and then, with every mass set to 25 u, melted the middle of the stack at 5000 K, held it at 3200 K for 4.5 ps, cooled it to 1400 K in 9 ps and then to 100 K, and relaxed it. r²SCAN at 500 eV (PAW, Γ point, dipole correction) then relaxed it for up to 12 steps, towards 0.12 eV/Å. Atoms tagged 0 stayed where the potentials put them, and those tagged 2 moved as one body. The undoped stacks' and crystalline oxides' values were calculated beforehand in the DFT code, with the same PAW files. A threshold shift is the vacuum step of a blank, which is the same stack with a layer of HfO₂, less this stack's.", "check_against_measurements": "This method missed its check: for six elements, differences between mean shifts were 0.32 V off, where 0.25 was allowed and predicting no change gives 0.44. That supports a large change's direction, and not its size. The other quantities are unchecked.", "limits": "There is no silicon channel, gate metal or fixed charge, and the layer was put at the interface by hand. The potentials have no explicit long-range electrostatics. PET-MAD's energies favour large dipoles more than r²SCAN's do, so it probably exaggerates differences between layers. The slab's free faces can set its gap. The melt's height is fixed by an assumed volume for each oxide, which the added thickness mostly repeats.", "note": "This is one small glass. Its step scatters from glass to glass by 0.6 to 1.2 V, depending on the layer, so only the mean of many is a prediction. A state's shares are as the DFT code divides it among the atoms, and another division would give other shares.", "zero_of_the_shifts": "The blank only adds HfO₂ to HfO₂, which should shift nothing, yet its vacuum step lies 0.26 ± 0.05 V from that of the stack with no layer, for an unknown cause. So the zero of these shifts is unsure by about that much, and those from the blank were mostly more negative than the measured ones. This layer's mean shift is negative from the blank and positive from the stack with no layer, so the calculation doesn't show which way it moves a threshold.", "threshold_shift_of_all_cells_V": {"mean": -0.189, "standard_error": 0.071, "cells": 127, "mean_from_the_stack_with_no_layer": 0.075}, "r2SCAN": {"vacuum_step_hafnia_less_silica_eV": -2.809, "slab_gap_eV": 1.594, "highest_filled_state_shares": {"Si": 0.07, "O": 0.93, "Hf": 0.0, "Ta": 0.01, "B": 0.0}, "lowest_empty_state_shares": {"Si": 0.01, "O": 0.39, "Hf": 0.18, "Ta": 0.42, "B": 0.0}, "threshold_shift_V": 0.944, "largest_force_left_eV_per_angstrom": 0.082, "dopants": {"B": {"effective_coordination_number": 2.92, "oxygen_bond_angstrom": 1.375, "share_of_its_oxygens_on_Si": 0.0, "share_of_its_oxygens_on_Hf": 0.83}, "Ta": {"effective_coordination_number": 4.74, "oxygen_bond_angstrom": 1.918, "share_of_its_oxygens_on_Si": 0.43, "share_of_its_oxygens_on_Hf": 0.5}}, "Si_O_Si_bridges": 39, "oxygens_on_one_Si": 18, "O_O_bonds": 0}, "structure_from_the_learned_potentials": {"cell_angstrom": [10.5, 10.5, 29.0], "elements": "Si O O O O Si O Si O O O O O O O O Si O O O O Si Si O Si Si Si Si O O O O O O O O O Si O O O Si Si O O O Si O Si Si Si Si O O Si O O O O O O O Si Si O O Si Si O Si O O O O O O O Hf O O O O O O Hf Hf Hf Hf Hf Hf Hf O O Hf Hf Hf Hf Hf Hf Hf Hf Hf Hf O O O O O Hf O O O Hf O O Hf O O O O O O O O O O O O O Hf O O Hf O O O O O Hf O O O O O O O O O Ta Ta Ta B O O O O O Ta O O O Ta B O Ta O O O O O", "tags": "00000110011001011111111110001000100000011011111001110100100101001111111022111212111212111222212111111221221221112122111222122212221122221112211211111111111111111111111111", "positions_angstrom": [[9.438, 1.567, 7.139], [3.667, 6.087, 7.298], [10.252, 8.343, 5.518], [7.912, 2.169, 7.292], [0.241, 3.894, 8.42], [9.982, 7.943, 12.369], [5.976, 9.383, 15.781], [0.986, 3.529, 7.046], [6.335, 0.138, 7.053], [7.062, 5.489, 11.04], [7.212, 0.494, 10.873], [3.45, 8.221, 8.821], [4.907, 9.695, 5.161], [1.495, 2.446, 10.347], [9.073, 8.654, 8.018], [7.173, 3.065, 11.935], [10.403, 5.048, 13.31], [6.839, 10.014, 13.475], [1.084, 5.128, 10.368], [3.816, 6.911, 14.084], [0.321, 9.266, 12.791], [6.265, 6.781, 10.495], [4.939, 10.328, 16.52], [0.231, 6.561, 12.817], [10.202, 4.953, 9.472], [6.342, 1.71, 7.408], [2.511, 9.424, 8.231], [1.383, 8.343, 5.722], [8.613, 8.076, 13.235], [2.467, 2.821, 7.169], [5.47, 8.047, 7.102], [5.261, 2.635, 6.592], [5.162, 1.604, 11.666], [9.355, 0.16, 6.358], [1.267, 4.969, 6.372], [10.402, 2.577, 6.283], [9.43, 6.233, 8.758], [3.481, 10.419, 5.573], [10.253, 1.352, 8.533], [1.802, 10.412, 9.299], [5.318, 6.404, 9.251], [2.72, 5.62, 6.052], [3.485, 6.86, 15.674], [9.154, 4.128, 10.406], [5.937, 1.863, 8.994], [5.33, 7.205, 11.773], [1.695, 3.833, 11.182], [7.583, 8.795, 5.773], [6.082, 9.27, 6.238], [5.678, 0.791, 10.209], [5.18, 6.553, 13.255], [8.931, 7.7, 9.343], [2.229, 6.995, 5.288], [10.428, 0.551, 10.988], [9.071, 9.065, 6.429], [2.196, 9.582, 5.003], [1.261, 1.142, 13.305], [1.453, 8.596, 7.328], [3.56, 4.339, 5.385], [7.392, 7.775, 9.875], [3.37, 10.364, 7.213], [9.792, 7.958, 10.729], [4.518, 7.212, 8.11], [3.714, 2.834, 6.072], [9.112, 0.963, 13.083], [8.86, 4.746, 12.927], [0.074, 0.354, 12.571], [8.054, 4.353, 11.571], [3.31, 3.856, 11.521], [0.784, 1.09, 9.745], [4.796, 10.069, 9.913], [3.457, 1.497, 5.142], [0.228, 9.817, 21.971], [3.732, 2.043, 22.179], [1.984, 4.828, 18.377], [3.671, 0.354, 15.702], [5.766, 3.234, 20.39], [7.231, 0.571, 23.559], [5.62, 1.367, 17.008], [7.227, 9.817, 21.972], [3.436, 1.108, 18.991], [5.512, 5.789, 19.741], [1.752, 3.337, 20.355], [5.479, 6.978, 23.99], [7.23, 4.669, 19.8], [3.73, 0.57, 23.558], [6.919, 2.744, 15.952], [7.334, 9.856, 19.858], [0.115, 9.928, 19.879], [1.979, 8.408, 22.455], [8.98, 3.162, 22.475], [8.978, 4.536, 23.944], [1.98, 1.721, 23.994], [8.93, 7.322, 18.334], [5.479, 8.408, 22.455], [9.121, 2.048, 18.732], [2.032, 2.585, 18.526], [2.222, 1.491, 14.987], [5.472, 7.336, 18.352], [3.368, 5.478, 19.839], [3.848, 9.644, 19.78], [7.228, 5.828, 23.569], [3.728, 5.828, 23.569], [5.566, 8.618, 20.332], [8.978, 6.977, 23.99], [5.478, 9.782, 23.922], [7.274, 5.824, 17.942], [1.977, 4.536, 23.944], [5.48, 3.16, 22.476], [7.218, 8.402, 18.423], [7.262, 4.681, 15.858], [1.951, 9.206, 20.24], [0.229, 5.827, 23.568], [2.386, 5.667, 15.872], [3.727, 4.568, 21.99], [0.23, 0.571, 23.558], [0.53, 1.1, 18.789], [5.706, 0.601, 19.885], [10.367, 6.044, 17.578], [0.228, 4.569, 21.988], [5.479, 4.536, 23.943], [7.23, 4.57, 21.989], [9.039, 8.583, 20.226], [0.229, 2.046, 22.179], [8.982, 9.78, 23.923], [1.978, 6.977, 23.988], [4.628, 9.454, 17.881], [3.729, 7.292, 22.173], [0.228, 7.291, 22.171], [8.979, 8.407, 22.455], [8.956, 5.942, 19.842], [0.946, 0.168, 15.879], [1.981, 3.16, 22.475], [8.98, 1.72, 23.997], [7.229, 7.291, 22.172], [7.231, 2.046, 22.18], [7.093, 3.033, 18.294], [8.954, 3.406, 20.269], [0.281, 4.897, 19.858], [5.482, 1.72, 23.997], [1.98, 9.783, 23.923], [1.792, 2.917, 16.425], [8.929, 0.693, 20.253], [3.724, 9.816, 21.97], [8.56, 9.834, 15.804], [0.013, 4.761, 14.932], [3.983, 3.526, 18.574], [2.703, 8.193, 16.191], [5.252, 2.169, 18.898], [7.3, 1.131, 12.615], [7.444, 8.609, 14.647], [8.418, 0.345, 16.65], [8.167, 0.265, 18.007], [10.452, 3.522, 18.12], [6.332, 7.166, 14.19], [5.296, 4.924, 13.191], [3.628, 2.667, 14.005], [0.944, 8.886, 16.382], [10.482, 8.764, 18.106], [0.019, 7.91, 15.298], [8.011, 7.054, 16.174], [0.914, 4.79, 16.6], [7.485, 5.84, 16.529], [6.373, 2.205, 14.162], [4.689, 3.205, 12.641], [3.624, 7.387, 19.155], [1.668, 6.149, 20.497], [4.767, 6.623, 16.633], [0.931, 3.972, 12.631], [8.588, 1.727, 16.327]]}, "structure_after_r2SCAN": {"cell_angstrom": [10.5, 10.5, 29.0], "elements": "Si O O O O Si O Si O O O O O O O O Si O O O O Si Si O Si Si Si Si O O O O O O O O O Si O O O Si Si O O O Si O Si Si Si Si O O Si O O O O O O O Si Si O O Si Si O Si O O O O O O O Hf O O O O O O Hf Hf Hf Hf Hf Hf Hf O O Hf Hf Hf Hf Hf Hf Hf Hf Hf Hf O O O O O Hf O O O Hf O O Hf O O O O O O O O O O O O O Hf O O Hf O O O O O Hf O O O O O O O O O Ta Ta Ta B O O O O O Ta O O O Ta B O Ta O O O O O", "tags": "00000110011001011111111110001000100000011011111001110100100101001111111022111212111212111222212111111221221221112122111222122212221122221112211211111111111111111111111111", "positions_angstrom": [[9.438, 1.567, 7.139], [3.667, 6.087, 7.298], [10.252, 8.343, 5.518], [7.912, 2.169, 7.292], [0.241, 3.894, 8.42], [10.037, 7.962, 12.287], [6.031, 9.386, 15.673], [0.986, 3.529, 7.046], [6.335, 0.138, 7.053], [7.037, 5.47, 10.96], [7.275, 0.53, 10.801], [3.45, 8.221, 8.821], [4.907, 9.695, 5.161], [1.507, 2.45, 10.315], [9.073, 8.654, 8.018], [7.206, 3.078, 11.89], [10.405, 5.088, 13.19], [6.869, 9.996, 13.355], [1.119, 5.152, 10.321], [3.78, 6.941, 13.936], [0.328, 9.297, 12.763], [6.282, 6.796, 10.441], [4.926, 10.31, 16.326], [0.303, 6.59, 12.733], [10.223, 4.97, 9.447], [6.342, 1.71, 7.408], [2.511, 9.424, 8.231], [1.383, 8.343, 5.722], [8.631, 8.039, 13.099], [2.467, 2.821, 7.169], [5.47, 8.047, 7.102], [5.261, 2.635, 6.592], [5.189, 1.597, 11.604], [9.355, 0.16, 6.358], [1.267, 4.969, 6.372], [10.402, 2.577, 6.283], [9.43, 6.233, 8.758], [3.481, 10.419, 5.573], [10.253, 1.352, 8.533], [1.818, 10.413, 9.307], [5.344, 6.39, 9.211], [2.72, 5.62, 6.052], [3.419, 6.851, 15.511], [9.186, 4.131, 10.375], [5.919, 1.864, 8.982], [5.337, 7.225, 11.701], [1.718, 3.843, 11.118], [7.583, 8.795, 5.773], [6.082, 9.27, 6.238], [5.706, 0.753, 10.162], [5.168, 6.563, 13.161], [8.954, 7.706, 9.322], [2.229, 6.995, 5.288], [10.403, 0.562, 10.938], [9.071, 9.065, 6.429], [2.196, 9.582, 5.003], [1.304, 1.181, 13.161], [1.453, 8.596, 7.328], [3.56, 4.339, 5.385], [7.434, 7.784, 9.89], [3.37, 10.364, 7.213], [9.863, 7.994, 10.661], [4.518, 7.212, 8.11], [3.714, 2.834, 6.072], [9.14, 0.996, 13.063], [8.855, 4.849, 12.825], [0.078, 0.378, 12.509], [8.057, 4.376, 11.494], [3.336, 3.859, 11.454], [0.796, 1.094, 9.719], [4.917, 9.972, 9.929], [3.457, 1.497, 5.142], [0.118, 9.816, 21.753], [3.622, 2.042, 21.961], [1.926, 4.803, 18.199], [3.683, 0.289, 15.453], [5.68, 3.219, 20.181], [7.121, 0.57, 23.342], [5.565, 1.352, 16.831], [7.117, 9.816, 21.755], [3.349, 1.081, 18.771], [5.416, 5.78, 19.546], [1.644, 3.324, 20.154], [5.369, 6.977, 23.773], [7.132, 4.663, 19.585], [3.62, 0.568, 23.34], [6.898, 2.747, 15.823], [7.235, 9.848, 19.643], [0.018, 9.917, 19.667], [1.869, 8.407, 22.238], [8.87, 3.16, 22.257], [8.868, 4.534, 23.727], [1.87, 1.72, 23.777], [8.862, 7.308, 18.133], [5.369, 8.407, 22.237], [9.05, 2.035, 18.546], [1.956, 2.563, 18.342], [2.242, 1.489, 14.834], [5.398, 7.33, 18.158], [3.271, 5.49, 19.639], [3.747, 9.62, 19.558], [7.118, 5.826, 23.352], [3.618, 5.827, 23.351], [5.469, 8.604, 20.122], [8.868, 6.976, 23.773], [5.368, 9.781, 23.704], [7.18, 5.808, 17.751], [1.867, 4.534, 23.726], [5.37, 3.158, 22.258], [7.142, 8.381, 18.234], [7.269, 4.67, 15.67], [1.85, 9.205, 20.037], [0.119, 5.826, 23.35], [2.334, 5.649, 15.698], [3.617, 4.566, 21.772], [0.12, 0.57, 23.341], [0.446, 1.086, 18.605], [5.594, 0.581, 19.706], [10.335, 6.014, 17.492], [0.118, 4.568, 21.771], [5.369, 4.535, 23.726], [7.12, 4.568, 21.771], [8.937, 8.586, 20.028], [0.119, 2.045, 21.962], [8.872, 9.779, 23.706], [1.868, 6.976, 23.771], [4.564, 9.443, 17.68], [3.619, 7.29, 21.956], [0.118, 7.29, 21.954], [8.869, 8.405, 22.238], [8.84, 5.938, 19.659], [0.949, 0.162, 15.706], [1.871, 3.159, 22.257], [8.87, 1.719, 23.779], [7.119, 7.289, 21.955], [7.121, 2.044, 21.963], [7.006, 3.027, 18.095], [8.861, 3.405, 20.059], [0.181, 4.906, 19.63], [5.372, 1.719, 23.78], [1.87, 9.781, 23.706], [1.746, 2.907, 16.257], [8.832, 0.691, 20.064], [3.614, 9.815, 21.753], [8.618, 9.813, 15.658], [-0.058, 4.781, 14.811], [3.9, 3.492, 18.378], [2.643, 8.179, 16.051], [5.165, 2.139, 18.7], [7.339, 1.144, 12.53], [7.468, 8.598, 14.496], [8.395, 0.324, 16.484], [8.078, 0.241, 17.829], [10.377, 3.501, 17.922], [6.316, 7.173, 14.106], [5.299, 4.937, 13.121], [3.655, 2.697, 13.938], [0.888, 8.878, 16.206], [10.411, 8.75, 17.92], [-0.02, 7.857, 15.152], [8.033, 7.026, 16.036], [0.872, 4.77, 16.437], [7.463, 5.82, 16.354], [6.348, 2.183, 14.059], [4.725, 3.204, 12.559], [3.532, 7.39, 18.944], [1.571, 6.146, 20.298], [4.704, 6.586, 16.457], [0.932, 3.987, 12.562], [8.559, 1.714, 16.179]]}, "run_times": ["melt and quench of 2 cells with the learned potential PET-MAD, 64 runs (170 atoms): 2,229 to 7,857 s each on 4 vCPUs (AMD EPYC, Intel Xeon).", "r²SCAN relaxation, 128 runs (170 atoms): 117 to 1,176 s each on 16 vCPUs (AMD EPYC, Intel Xeon).", "HSE06 single point, 4 runs (170 atoms): 427 to 1,407 s each on 16 vCPUs (AMD EPYC, Intel Xeon)."]}